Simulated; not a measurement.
{"formula": "SrCoRhO6", "space_group": "P1", "property": "refractive index and optical absorption", "method": {"name": "r²SCAN+U by independent particles, moved to HSE06's gap, without excitons, local fields, phonons or spin–orbit coupling", "program": "dft", "known_error": "We have no test on magnets, and in our tests on 54 other crystals with direct gaps over 1.2 eV, it missed the refractive index measured below the gap by 3% on average."}, "notes": ["The onsets share the error of HSE06's gap. In our tests on 44 magnetic insulators of 3d metals, HSE06 missed the measured gap, mostly an edge of absorption, by 0.7 eV on average, and was usually too wide.", "The remaining notes are on the crystal's structure and ground state.", "The crystal's structure is within 0.1 Å of space group P312.", "r²SCAN+U can choose the wrong magnetic order, or give one to a crystal that really has none.", "With a U, an order of the d orbitals can distort a crystal far more than it really does."], "caution": "Some of these results are doubtful; see the notes after them.", "values": {"refractive_index_at_long_wavelengths": 2.86, "electronic_permittivity": 8.15, "refractive_index_at_589_nm": 3.38, "refractive_index_at_589_nm_by_polarisation": {"at 17° from a": 3.02, "at 19° from c": 3.17, "at 37° from b": 4.01}, "birefringence_at_long_wavelengths": 0.575, "birefringence_at_589_nm": 0.984, "abbe_number": null, "onset_of_direct_absorption_at_1_per_μm_eV": 1.55, "onset_above_band_gap_eV": 0.07, "onset_of_direct_absorption_at_10_per_μm_eV": 1.68, "direct_absorption_at_589_nm_per_μm": 33, "efficiency_of_an_ideal_solar_cell_0.5_μm_thick_by_direct_absorption_percent": 29.3}, "structure": {"cell": {"a": 4.968, "b": 5, "c": 5.41, "alpha": 89.95, "beta": 89.7, "gamma": 60.62}, "sites": [["Sr", "1a", 0, 0, 0], ["Co", "1a", 0.3296, 0.3277, 0.5007], ["Rh", "1a", 0.6657, 0.668, 0.5013], ["O", "1a", 0.0058, 0.6203, 0.3051], ["O", "1a", 0.0125, 0.3715, 0.6956], ["O", "1a", 0.3682, 0.0161, 0.3084], ["O", "1a", 0.3686, 0.6195, 0.6917], ["O", "1a", 0.6184, 0.0045, 0.6989], ["O", "1a", 0.6242, 0.3675, 0.3116]], "relaxed_in": "r²SCAN+U (U = 2.3 eV on Co)", "starting_structure": "a calculated one from the Alexandria database"}, "ground_state": {"method": "r²SCAN+U", "program": "dft", "energy_above_hull_meV_per_atom": 84, "magnetic_order": "antiferromagnetic"}, "notes_on_the_results": {"notes": ["Every transition is moved up by 0.94 eV, which makes the least direct gap 1.54 eV, as in HSE06. The band gap in HSE06 is 1.48 eV, and without phonons nothing is absorbed between the two.", "The transition across r²SCAN+U's least direct gap is weak: its Kane energy 2|p|²/m is 0.03 eV, as a mean over polarisations. No transition at that point up to 3.0 eV higher has a mean Kane energy of 1 eV.", "Some polarisation reaches 1 per μm at 1.54 eV, and at 1.65 eV all of them do, a spread of 0.10 eV. The first polarisation lies at 8° from a and the last at 41° from c, 89° apart.", "Up to 9 eV, the mean ε₂, smoothed by 0.1 eV, has peaks of 11 at 2.2 eV and 8.9 at 6.4 eV.", "Light of 589 nm lies above the direct gap, so the index there is the real part of a complex one, which we haven't tested and which can change fast with the wavelength. The mean index doesn't rise from 656 nm to 486, where it is 3.76 and 2.44, so it has no Abbe number.", "Sunlight (AM1.5G) offers 29.7 mA/cm² above the band gap of 1.48 eV, of which a film 500 nm thick on a mirror, with no reflection at its front, absorbs 27.0 by direct transitions. With only the radiative loss of a perfect absorber with that gap, a film's efficiency would be 29.3%. That is as uncertain as the absorption near the edge.", "The shift exceeds the gap that it corrects, so the strength of the absorption near the edge is uncertain. Where that absorption is strong, the index is uncertain too, even at long wavelengths. In a magnet one shift for all transitions is crude, and those within an ion's own shell, which colour many such crystals, are missing.", "HSE06 can hold up moments and open a false gap in a compound of a 4d or 5d metal that is really a metal, as many ruthenates and molybdates are.", "The remaining notes are on the crystal's structure and ground state.", "The crystal's relaxation began in space group P312 with 9 atoms in the primitive cell, and didn't keep that symmetry.", "The crystal has moments on Rh, which has no U, and in our tests on such compounds the gap in r²SCAN+U was typically a third of HSE06's.", "The ground state leaves out spin–orbit coupling, which is strong on Rh, and can change or remove the moments, and with them the order and any gap."]}, "run_times": {"this_property": ["HSE06 single point with band energies (18 atoms, 32 k-points, bands at 3 k-points, spin-polarised): 1.9 min on 16 vCPUs (AMD EPYC).", "r²SCAN+U single point with independent-particle optics (18 atoms, 150 k-points, 162 bands, k·p interpolation between the k-points, spin-polarised): 1.7 min on 16 vCPUs (AMD EPYC).", "r²SCAN+U single point with independent-particle optics (18 atoms, 150 k-points, 1 k-point for the optics, 54 empty bands, spin-polarised): 2.9 min on 16 vCPUs (AMD EPYC).", "Together these used 1.8 vCPU-hours."]}}